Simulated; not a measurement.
{"formula": "C11H7Br2N5O6", "space_group": "P-1", "property": "electric field gradients and quadrupole couplings", "method": {"name": "r²SCAN+rVV10", "program": "dft", "known_error": "In our tests on 74 crystals, 83 quadrupole couplings of various elements lay typically 10% from the measured ones, and within 25% four times in five, though small ones can be far off."}, "notes": ["The gradients are for atoms at rest. Vzz is the tensor's principal value of largest size. A coupling is the size of eQVzz/h, for the isotope's tabulated quadrupole moment Q (Stone, IAEA, INDC(NDS)-0833, 2021). A site's number counts its element's sites in the structure's order.", "Our tests had no ²H, and no ¹⁴N in a molecule. Where water or a CH₃, NH₃ or NH₄ group turns, a measured coupling is an average, and can be far smaller."], "caution": "Some of these results are doubtful; see the notes after them.", "values": {"sites": {"C1": {"Vzz_1e21_V_per_m2": 2.29, "asymmetry": 0.36}, "C2": {"Vzz_1e21_V_per_m2": 3.46, "asymmetry": 0.71}, "C3": {"Vzz_1e21_V_per_m2": 1.99, "asymmetry": 0.72}, "C4": {"Vzz_1e21_V_per_m2": 3.78, "asymmetry": 0.3}, "C5": {"Vzz_1e21_V_per_m2": -2.81, "asymmetry": 0.77}, "C6": {"Vzz_1e21_V_per_m2": 4.26, "asymmetry": 0.27}, "C7": {"Vzz_1e21_V_per_m2": 2.02, "asymmetry": 0.46}, "C8": {"Vzz_1e21_V_per_m2": 2.78, "asymmetry": 0.96}, "C9": {"Vzz_1e21_V_per_m2": 4.25, "asymmetry": 0.31}, "C10": {"Vzz_1e21_V_per_m2": 1.88, "asymmetry": 0.71}, "C11": {"Vzz_1e21_V_per_m2": -2.83, "asymmetry": 0.71}, "H1": {"Vzz_1e21_V_per_m2": 1.79, "asymmetry": 0.2, "isotope": "2H", "quadrupole_coupling_size_MHz": 0.124, "highest_NQR_line_MHz": 0.099}, "H2": {"Vzz_1e21_V_per_m2": 2.76, "asymmetry": 0.03, "isotope": "2H", "quadrupole_coupling_size_MHz": 0.191, "highest_NQR_line_MHz": 0.144}, "H3": {"Vzz_1e21_V_per_m2": 2.72, "asymmetry": 0.07, "isotope": "2H", "quadrupole_coupling_size_MHz": 0.188, "highest_NQR_line_MHz": 0.144}, "H4": {"Vzz_1e21_V_per_m2": 2.83, "asymmetry": 0.02, "isotope": "2H", "quadrupole_coupling_size_MHz": 0.195, "highest_NQR_line_MHz": 0.147}, "H5": {"Vzz_1e21_V_per_m2": 2.75, "asymmetry": 0.03, "isotope": "2H", "quadrupole_coupling_size_MHz": 0.19, "highest_NQR_line_MHz": 0.144}, "H6": {"Vzz_1e21_V_per_m2": 3.51, "asymmetry": 0.16, "isotope": "2H", "quadrupole_coupling_size_MHz": 0.243, "highest_NQR_line_MHz": 0.192}, "H7": {"Vzz_1e21_V_per_m2": 3.44, "asymmetry": 0.18, "isotope": "2H", "quadrupole_coupling_size_MHz": 0.238, "highest_NQR_line_MHz": 0.189}, "O1": {"Vzz_1e21_V_per_m2": 12.3, "asymmetry": 0.1, "isotope": "17O", "quadrupole_coupling_size_MHz": 7.63, "highest_NQR_line_MHz": 2.28}, "O2": {"Vzz_1e21_V_per_m2": -22.5, "asymmetry": 0.63, "isotope": "17O", "quadrupole_coupling_size_MHz": 13.9, "highest_NQR_line_MHz": 3.91}, "O3": {"Vzz_1e21_V_per_m2": -14.8, "asymmetry": 0.09, "isotope": "17O", "quadrupole_coupling_size_MHz": 9.14, "highest_NQR_line_MHz": 2.74}, "O4": {"Vzz_1e21_V_per_m2": -21.9, "asymmetry": 0.68, "isotope": "17O", "quadrupole_coupling_size_MHz": 13.6, "highest_NQR_line_MHz": 3.79}, "O5": {"Vzz_1e21_V_per_m2": -21.9, "asymmetry": 0.67, "isotope": "17O", "quadrupole_coupling_size_MHz": 13.6, "highest_NQR_line_MHz": 3.8}, "O6": {"Vzz_1e21_V_per_m2": -22.6, "asymmetry": 0.61, "isotope": "17O", "quadrupole_coupling_size_MHz": 14.0, "highest_NQR_line_MHz": 3.94}, "N1": {"Vzz_1e21_V_per_m2": -6.88, "asymmetry": 0.19, "isotope": "14N", "quadrupole_coupling_size_MHz": 3.4, "highest_NQR_line_MHz": 2.71}, "N2": {"Vzz_1e21_V_per_m2": -10.3, "asymmetry": 0.24, "isotope": "14N", "quadrupole_coupling_size_MHz": 5.07, "highest_NQR_line_MHz": 4.1}, "N3": {"Vzz_1e21_V_per_m2": -2.32, "asymmetry": 0.07, "isotope": "14N", "quadrupole_coupling_size_MHz": 1.15, "highest_NQR_line_MHz": 0.882}, "N4": {"Vzz_1e21_V_per_m2": -7.94, "asymmetry": 0.32, "isotope": "14N", "quadrupole_coupling_size_MHz": 3.92, "highest_NQR_line_MHz": 3.26}, "N5": {"Vzz_1e21_V_per_m2": -2.29, "asymmetry": 0.11, "isotope": "14N", "quadrupole_coupling_size_MHz": 1.13, "highest_NQR_line_MHz": 0.881}, "Br1": {"Vzz_1e21_V_per_m2": 74.3, "asymmetry": 0.17, "Vzz_axis": "towards a neighbouring C", "isotope": "79Br", "quadrupole_coupling_size_MHz": 555, "highest_NQR_line_MHz": 279}, "Br2": {"Vzz_1e21_V_per_m2": 76.0, "asymmetry": 0.07, "Vzz_axis": "towards a neighbouring C", "isotope": "79Br", "quadrupole_coupling_size_MHz": 567, "highest_NQR_line_MHz": 284}}}, "structure": {"cell": {"a": 7.221, "b": 10.098, "c": 10.752, "alpha": 66.82, "beta": 84.31, "gamma": 91.72}, "sites": [["C", "2i", 0.0074, 0.0231, 0.1478], ["C", "2i", 0.0371, 0.8295, 0.9436], ["C", "2i", 0.0837, 0.7478, 0.6561], ["C", "2i", 0.0814, 0.7422, 0.318], ["C", "2i", 0.089, 0.2026, 0.6672], ["C", "2i", 0.13, 0.065, 0.7509], ["C", "2i", 0.1404, 0.6046, 0.7137], ["C", "2i", 0.1449, 0.4578, 0.1494], ["C", "2i", 0.1826, 0.9739, 0.1321], ["C", "2i", 0.1959, 0.3185, 0.214], ["C", "2i", 0.2142, 0.834, 0.2164], ["H", "2i", 0.0656, 0.3435, 0.9024], ["H", "2i", 0.1105, 0.6341, 0.3833], ["H", "2i", 0.2342, 0.5419, 0.0678], ["H", "2i", 0.2655, 0.0264, 0.7382], ["H", "2i", 0.2905, 0.0419, 0.0542], ["H", "2i", 0.3481, 0.4679, 0.729], ["H", "2i", 0.3993, 0.6389, 0.6055], ["O", "2i", 0.0999, 0.2405, 0.9601], ["O", "2i", 0.1841, 0.4054, 0.4722], ["O", "2i", 0.1874, 0.7819, 0.9288], ["O", "2i", 0.3878, 0.2512, 0.5551], ["O", "2i", 0.4113, 0.6517, 0.2448], ["O", "2i", 0.4733, 0.1265, 0.8624], ["N", "2i", 0.0215, 0.506, 0.8137], ["N", "2i", 0.0793, 0.2171, 0.3093], ["N", "2i", 0.2302, 0.2934, 0.5571], ["N", "2i", 0.3012, 0.5637, 0.6713], ["N", "2i", 0.3977, 0.7826, 0.1979], ["Br", "2i", 0.2512, 0.8982, 0.5254], ["Br", "2i", 0.4331, 0.266, 0.1653]], "relaxed_in": "r²SCAN+rVV10", "starting_structure": "a measured one from the Crystallography Open Database"}, "ground_state": {"method": "r²SCAN+rVV10", "program": "dft", "energy_above_hull_meV_per_atom": 434, "magnetic_order": "none"}, "notes_on_the_results": {"notes": ["By Löwdin's projections, Br1's p orbital along the axis of Vzz holds 1.19 electrons, and the two across it 1.92 each on average; Br2's p orbital along the axis of Vzz holds 1.17 electrons, and the two across it 1.94 each on average. These counts move charge from anions to cations, so they compare only between sites with like neighbours, and to about 0.03 electron. In our tests such counts followed large changes of a gradient, but not always those of about 10%.", "Where the asymmetry is near 1, Vzz's sign and axis say little.", "The remaining notes are on the crystal's structure and ground state.", "In our tests on crystals of molecules, so narrow a gap in r²SCAN+rVV10 was typically 25 to 40% narrower than HSE06's, which may itself be too narrow."]}, "run_times": {"this_property": ["r²SCAN+rVV10 single point with electric field gradients (62 atoms, 60 k-points): 47 s on 16 vCPUs (Intel Xeon).", "r²SCAN+rVV10 single point (62 atoms, 60 k-points): 37 s on 16 vCPUs (AMD EPYC).", "Together these used 22 vCPU-minutes."]}}